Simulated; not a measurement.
{"formula": "Ca2LaCu2GaO7", "space_group": "Ima2", "property": "altermagnetism and spin splitting", "method": {"name": "r²SCAN+U (U = 3 eV on Cu)", "program": "dft", "known_error": "Its classing of a given order agreed with a second analysis for all 137 antiferromagnets in our tests, and r²SCAN overstated the largest splitting by 40% in the one metal that we set against photoemission (Yang et al., arXiv:2405.12575)."}, "notes": ["These values belong to the calculated collinear order, which may well not be the real one, and another order would have others.", "The remaining notes are on the crystal's structure and ground state.", "In our tests on ten oxides and oxychlorides of divalent Cu, the gap in r²SCAN with a U missed measured ones by 0.4 eV on average, and was from 1.0 too narrow to 0.4 too wide.", "r²SCAN+U can choose the wrong magnetic order, or give one to a crystal that really has none."], "caution": "Some of these results are doubtful; see the notes after them.", "structure": {"cell": {"a": 22.052, "b": 5.575, "c": 5.425}, "sites": [["Ca", "8c", 0.1545, 0.0392, 0], ["La", "4a", 0, 0, 0.0233], ["Cu", "8c", 0.0831, 0.5036, 0.022], ["Ga", "4b", 0.25, 0.5724, 0.9831], ["O", "4b", 0.25, 0.6191, 0.6341], ["O", "8c", 0.0707, 0.2423, 0.268], ["O", "8c", 0.0752, 0.7423, 0.2807], ["O", "8c", 0.1798, 0.07, 0.5754]], "relaxed_in": "r²SCAN+U (U = 3 eV on Cu)", "starting_structure": "a calculated one from the Alexandria database"}, "values": {"is_altermagnet": true, "largest_spin_moment_within_a_sphere_μB": 0.6, "wave_type": "d", "mean_splitting_in_the_top_1_eV_of_filled_states_eV": 0.011, "mean_splitting_in_the_bottom_1_eV_of_empty_states_eV": 0.011, "largest_splitting_in_those_filled_states_eV": 0.056, "is_clearly_below_other_sorts_of_order": false, "best_other_order_less_best_altermagnet_meV_per_magnetic_atom": 0.0}, "ground_state": {"method": "r²SCAN+U", "program": "dft", "energy_above_hull_meV_per_atom": 48, "magnetic_order": "antiferromagnetic"}, "notes_on_the_results": {"notes": ["In the calculated order, spins are opposed in all of the Cu–Cu pairs at 3.66 Å and in all at 3.86 Å. The real crystal's pattern can be another.", "It is an altermagnet, of d-wave type. No translation or inversion takes one spin's atoms to the other's, but a twofold rotation does. So the two spins' bands are split, with a sign that changes across two surfaces through Γ. Of the orders that were searched, the best that isn't an altermagnet lies within 0.5 meV per Cu of it, which is too close to rank. That compares the best order of each sort on the structure and k-points of the search's rougher runs, and so leaves out what each gains by relaxing. The two oppose about the same shares of the near pairs of spins, so a list of orders by those shares may show them as one. An order that alternates from cell to cell is no altermagnet. For each of the 4 distinct ways to double the cell, the one that is most like this order was also run, with no atom moved from this order's own relaxed structure. The lowest of those, which alternates across the (100) planes, lies within 0.5 meV per Cu of it, which is too close to rank. The energy that is given for the best other order counts the lowest of the doubled cells too.", "The splittings leave out spin–orbit coupling, and are between each band and the same band of the other spin at its k-point. A mean splitting is over a mesh of 251 k-points that is skewed to keep off the planes where symmetry allows no splitting. The largest splitting found in the top 1 eV of the filled states is 0.056 eV, between −0.75 and −0.70 eV from the valence top, at the zone-boundary point k = (0, 0.5, 0.5). Bands are paired in order of energy, which understates a splitting where they cross. Here k is in the reciprocal axes of the conventional cell.", "The remaining notes are on the crystal's structure and ground state.", "Another structure of this formula, one from the Materials Project in space group P1, lies 8 meV per atom below the crystal."]}, "run_times": {"this_property": ["r²SCAN+U single point with band energies (26 atoms, 147 k-points, bands at 125 k-points, spin-polarised): 5.0 min on 16 vCPUs (Intel Xeon).", "r²SCAN+U single point, 5 runs (spin-polarised): from 50 s (26 atoms, 72 k-points) to 2.1 min (52 atoms, 36 k-points) on 16 vCPUs (Intel Xeon), summing to 7.8 min.", "Together these used 3.4 vCPU-hours."]}}